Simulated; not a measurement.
{"material": "P6₃/mmc Sr(10-10) on P4/nmm InBi(001)", "family": "joints between two conductors", "design": {"substrate": "InBi", "film": "Sr", "fit": 1}, "method": "Our DFT code. r²SCAN+rVV10 with PAW at 480 eV and a dipole correction, on two stoichiometric slabs that meet at one interface, in vacuum. Each slab is about 12 Å thick. The learned potential PET-MAD, with D3, thins the strained film, relaxes each slab's far face, and searches the placings of a few stored endings. It moves a magnetic metal, and some other magnets, only as a whole, and those thin as a usual metal does. For up to three pairs of endings, DFT then relaxes up to 6 Å on each side of the interface, with the rest of the film rigid, and the same atoms of each slab alone. The values are those of the pair with the highest work of separation less the cost of its two cuts, which is the potential's less what the bare slabs gain in DFT. The crystals were relaxed once beforehand in VASP's r²SCAN+rVV10, and PET-MAD ranked their faces.", "check_against_measurements": {"summary": "The works were compared with published values for 30 pairs. The 6 pairs of solid elements, whose values rest on estimated surface energies, were 0.27 J/m² off (root mean square), but the 24 of a metal on a carbide, nitride or boride, mostly measured as liquid drops and then raised by 28% (the median by which the solid metals' calculated surface energies exceed their liquids' measured surface tensions), were 1.3 J/m² too high on average, and their differences hardly beat predicting none (1.15 against 1.26 J/m²). The work functions of 41 faces, nearly all of elements, were 0.31 eV off, and 0.11 eV too low on average. Works between other compounds, and the distance, are unchecked. About a fifth of the library was added after this comparison: most of its magnets, ordered alloys and semimetals, every crystal of over 24 atoms, and those with Pr, Nd or a noble gas.", "properties": {"work of separation": {"bar": "missed, with an error in a change of 1.18 J/m², against a bar of 0.45 and 1.44 for predicting no change", "least_change_taken_as_resolved": "1.45 J/m²"}, "contact potential": {"bar": "missed, with an error in a change of 0.41 eV, against a bar of 0.30 and 0.82 for predicting no change", "least_change_taken_as_resolved": "0.45 eV"}}}, "no_result": "In the learned potential PET-MAD the two crystals' atoms mix at once, so the search found no abrupt interface."}